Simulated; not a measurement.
{"formula": "AgCuAl2Te4", "space_group": "I-42m", "property": "point defect", "of": {"defect": "Ag vacancy"}, "method": {"name": "HSE06 supercell at one k-point, with the atoms held where r²SCAN+rVV10 left them after a search in PBEsol, and corrected for its size", "program": "VASP 6.6.1, with our DFT code for the band gap and the permittivities, and pydefect 0.10.1 for the correction"}, "notes": ["Charges from +1 to −1 were calculated, in a supercell of 48 atoms whose images lie 11.4 Å apart. There, at one mean-value k-point, away from Γ, VASP relaxed six defect structures with PBEsol, and then, with r²SCAN+rVV10, the best at each charge that the defect held. A relaxation stops, often at its first step in the second functional, once it is predicted to gain under 4 meV more in the first or 8 meV in the second, and that gain is counted. One that runs out of steps may have up to 50 meV left. The size correction (after Kumagai and Oba) uses a static permittivity of 9.5 to 10.0 by axis.", "A shallow level's depth isn't the hybrid's own, since the model takes its mass and permittivity from the study in r²SCAN.", "The remaining notes are on the crystal's structure and ground state.", "r²SCAN+rVV10 puts Cu's and Ag's filled d levels too high, so such a compound's gap is typically 0.6 to 1.1 eV too narrow, and can close.", "With spin–orbit coupling a gap in r²SCAN+rVV10 is usually too narrow, so it needn't be nearer the real one than the gap without."], "caution": "Some of these results are doubtful; see the notes after them.", "structure": {"cell": {"a": 6.072, "c": 12.382}, "sites": [["Ag", "2a", 0, 0, 0], ["Cu", "2b", 0, 0, 0.5], ["Al", "4d", 0, 0.5, 0.25], ["Te", "8i", 0.2368, 0.2368, 0.3747]], "relaxed_in": "r²SCAN+rVV10", "starting_structure": "a calculated one from the Alexandria database"}, "values": {"host_band_gap_eV": 1.49, "stable_charges": [0, -1], "transition_levels": [{"charges": "0/-1", "above_valence_band_eV": 0.07, "below_conduction_band_eV": 1.42, "kind": "shallow acceptor"}]}, "ground_state": {"method": "r²SCAN+rVV10", "program": "our DFT code", "energy_above_hull_meV_per_atom": 22, "magnetic_order": "none"}, "notes_on_the_results": {"notes": ["VASP then ran HSE06 on two of the defect's structures and on the perfect cell, with the atoms held. Those are the states that were stable in r²SCAN or might become so, and the hybrid hasn't tested any other charge. The valence-band top is the perfect cell's highest level, moved by r²SCAN's step from its k-point to the true top, and the gap of 1.5 eV is HSE06's by our DFT code. These values leave out spin–orbit coupling, which narrows the ground state's gap by 0.17 eV.", "As the Fermi level rises through the gap, the defect's charge goes from 0 to −1. (0/−1) is shallow: no deeper state of its hole was found, and a hydrogen-like model with a calculated band mass of 0.5 free-electron masses binds it by roughly 0.069 eV. No positive state was found to be stable in the gap.", "Counting from the valence-band top, the study from r²SCAN+rVV10's energies, in the same gap, has (0/−1) shallow, about 0.069 eV from the valence-band top by a hydrogen-like model.", "At a charge of −1, its 4 nearest Te (at first 2.74 Å away) move about 0.25 Å inwards.", "In HSE06 some of the charge is in a band at a charge of 0, so that state is left out.", "These further numbers aren't settled. A state at a charge of 0 isn't counted, since some of the charge is in a band. If it is counted, then by HSE06's own states, at 0 and −1, (0/−1) lies 0.01 eV inside the valence band. The energy of so spread a hole depends on the cell. At its one k-point, the perfect crystal's highest filled level lies 0.26 eV below the valence-band top, and the hole gains up to 0.10 eV by exchange with itself."], "on_the_method": {"known_error": "This sort of defect wasn't checked systematically, but donors' levels deeper than 0.1 eV were 0.3 eV from measured ones on average, and anion vacancies' 0.5 eV."}}, "run_times": {"this_property": ["Our DFT code, r²SCAN single point, 2 runs (8 atoms): 7 s (36 k-points) and 14 s (200 k-points) on 4 vCPUs (AMD EPYC).", "Our DFT code, r²SCAN single point with band energies, 2 runs (8 atoms, 36 k-points): 10 s (bands at 14 k-points) and 15 s (bands at 49 k-points) on 4 vCPUs (AMD EPYC).", "Our DFT code, HSE06 single point with band energies (8 atoms, 75 k-points, bands at 3 k-points): 83 s on 16 vCPUs (AMD EPYC).", "Our DFT code, r²SCAN single point with band energies (8 atoms, 75 k-points, bands at 4 k-points): 8 s on 4 vCPUs (AMD EPYC).", "Our DFT code, r²SCAN DFPT Γ-point phonons, permittivity and Born charges with their ground state (8 atoms, 5×5×5 k-mesh, 9×9×9 k-mesh for the density and further k-points of its own for the field's response): 2.0 min on 16 vCPUs (AMD EPYC).", "pydefect, finite-size charge corrections, 6 runs: 2 to 3 s each on 4 vCPUs (AMD EPYC), summing to 13 s.", "Its runs, timed or not, include those on the perfect crystal, and the semilocal search for the defect's structures."]}}